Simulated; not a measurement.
{"formula": "Mg3Ni4Sn2", "space_group": "P-3m1", "property": "electric field gradients and quadrupole couplings", "method": {"name": "r²SCAN", "program": "our DFT code", "known_error": "In our tests on 74 crystals, 83 quadrupole couplings of various elements lay typically 10% from the measured ones, and within 25% four times in five, though small ones can be far off."}, "notes": ["The gradients are for atoms at rest. Vzz is the tensor's principal value of largest size. A coupling is the size of eQVzz/h, for the isotope's tabulated quadrupole moment Q (Stone, IAEA, INDC(NDS)-0833, 2021). A site's number counts its element's sites in the structure's order.", "Spin–orbit coupling is left out, which can move the gradients at and beside Sn. In our tests it moved some heavy elements' by next to nothing, and Bi's in Bi₂Se₃ by over half."], "caution": "Some of these results are doubtful; see the notes after them.", "structure": {"cell": {"a": 4.322, "c": 8.265}, "sites": [["Mg", "1a", 0, 0, 0], ["Mg", "2d", "1/3", "2/3", 0.4247], ["Ni", "2c", 0, 0, 0.3378], ["Ni", "2d", "1/3", "2/3", 0.1108], ["Sn", "2d", "1/3", "2/3", 0.7918]], "relaxed_in": "r²SCAN", "starting_structure": "a calculated one from the Alexandria database"}, "values": {"sites": {"Mg1": {"Vzz_1e21_V_per_m2": 0.34, "asymmetry": 0.0, "Vzz_axis": "along c (towards a neighbouring Ni)", "isotope": "25Mg", "quadrupole_coupling_size_MHz": 1.62, "highest_NQR_line_MHz": 0.485}, "Mg2": {"Vzz_1e21_V_per_m2": 0.34, "asymmetry": 0.0, "Vzz_axis": "along c (towards a neighbouring Ni)", "isotope": "25Mg", "quadrupole_coupling_size_MHz": 1.65, "highest_NQR_line_MHz": 0.494}, "Ni1": {"Vzz_1e21_V_per_m2": -4.06, "asymmetry": 0.0, "isotope": "61Ni", "quadrupole_coupling_size_MHz": 15.9, "highest_NQR_line_MHz": 7.96}, "Ni2": {"Vzz_1e21_V_per_m2": 0.01}, "Sn": {"Vzz_1e21_V_per_m2": 4.07, "asymmetry": 0.0}}}, "ground_state": {"method": "r²SCAN", "program": "our DFT code", "energy_above_hull_meV_per_atom": 65, "magnetic_order": "none"}, "notes_on_the_results": {"notes": ["The gradient at Ni1 and Ni2 is less sure than the known error says. In our repeats of gradients over 0.3 × 10²¹ V/m² that passed our other checks, our DFT code's and VASP's sizes differed by over a quarter at 17 of 48 sites of Ni and 12 of 44 of Ir, against 4% of all others.", "At Ni1, Ni2 and Sn, a coarser mesh of k-points may change the gradient by up to a quarter, or by 0.04 × 10²¹ V/m² where it is small.", "At Ni2 the asymmetry comes out as 0.00, and 61Ni's coupling and highest NQR line as 0.022 and 0.011 MHz. Only Vzz is given as a value, and it shows only that the gradient is near zero, since in a metal so small a one may be mostly the k-mesh's noise."]}, "run_times": {"this_property": ["Our DFT code, r²SCAN single point with electric field gradients, 2 runs (9 atoms): 11 s (1,800 k-points) and 22 s (3,630 k-points) on 16 vCPUs (AMD EPYC)."]}}